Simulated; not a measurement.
{"formula": "Na2BaMg(PO4)2", "space_group": "P-3", "property": "band gap under pressure", "method": {"name": "r²SCAN, from cells of slightly less and more volume with the shape and atoms relaxed, at 0 K", "program": "dft", "known_error": "In our tests of r²SCAN on nine mostly stiff crystals without moments, the gap's dE/d ln V was on average 1.0 eV from the measured one and its dE/dP 7 meV per GPa, though a soft crystal's error per GPa can be many times that."}, "notes": ["The remaining notes are on the crystal's structure and ground state.", "The gap in r²SCAN is typically 20 to 30% too narrow, by our tests."], "structure": {"cell": {"a": 5.299, "c": 6.966}, "sites": [["Na", "2d", "1/3", "2/3", 0.3203], ["Ba", "1a", 0, 0, 0], ["Mg", "1b", 0, 0, 0.5], ["P", "2d", "1/3", "2/3", 0.7563], ["O", "2d", "1/3", "2/3", 0.9754], ["O", "6g", 0.1282, 0.3565, 0.678]], "relaxed_in": "r²SCAN", "starting_structure": "a measured one from the Crystallography Open Database"}, "values": {"gap_slope_with_pressure_meV_per_GPa": 87.6, "gap_slope_with_log_volume_eV": -7.58, "least_direct_gap_slope_with_log_volume_eV": -7.9, "hydrostatic_bulk_modulus_GPa": 86.6}, "ground_state": {"method": "r²SCAN", "program": "dft", "energy_above_hull_meV_per_atom": 0, "band_gap_eV": 6.06, "magnetic_order": "none"}, "notes_on_the_results": {"notes": ["With 2% less and more volume (steps of 0.02 in ln V), and the shape and atoms relaxed, the pressure changes by +1.82 and −1.65 GPa, which is a bulk modulus of 86.6 GPa. Each 1% of volume changes a by 0.27% and c by 0.46%.", "The r²SCAN gap changes by +153 meV when squeezed and by −151 meV when stretched, so dE/d ln V is −7.58 eV and dE/dP is 87.6 meV per GPa.", "The least direct gap changes by +159 meV when squeezed and by −157 meV when stretched, so its dE/d ln V is −7.90 eV and its dE/dP is 91.2 meV per GPa."]}, "run_times": {"this_property": ["r²SCAN relaxation in a fixed cell, 5 runs (14 atoms, 294 k-points): from 6 s (1 step) to 17 s (6 steps) on 16 vCPUs (AMD EPYC), summing to 55 s.", "r²SCAN single point with band energies, 3 runs (14 atoms, 72 k-points, bands at 51 k-points): 15 to 16 s each on 4 vCPUs (AMD EPYC), summing to 47 s.", "Together these used 18 vCPU-minutes."]}}